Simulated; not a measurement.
{"formula": "C12H15Cl3", "space_group": "P-1", "property": "orbital make-up of the electronic states", "method": {"name": "r²SCAN+rVV10, with Löwdin's projections of the states", "program": "our DFT code", "known_error": "In our tests on 61 crystals, our DFT code and VASP agreed within 0.05 eV on a centre and 1 point on a share nine times in ten, but another choice of orbitals often changes a share by 10 to 60% of itself, and typically moves a centre by 0.1 eV, or by 0.3 for an early metal's d and 0.7 for a metal's p."}, "notes": ["Our DFT code projects the states on free atoms' orbitals, made orthogonal by Löwdin's method, and our own script averages over energy, so counts and shares are approximate.", "A shell's centre is the mean energy of the middle 80% of its filled states, over all its element's atoms, and its marks are the means around their 10% and 90% points. Its count includes its share of the bonds, so a formally empty shell has one too.", "Energies are from the valence-band top, and states are counted down to −12 eV, or −17 for C 2p and Cl 3p. A shell may have gaps between its marks, so its centre is a mean and needn't be a level. Weight in a distant band can pull a mark far out, and the centre too.", "The shares of the highest filled and the lowest empty state are means over any states that are degenerate with them. Those within 0.3 eV can differ, since a flatter band nearby can outweigh that state.", "The rest of the states lies in shells that aren't named, such as most elements' outer s, or in no orbital, as between the atoms.", "The remaining notes are on the crystal's structure and ground state.", "In a crystal of molecules, the gap in r²SCAN+rVV10 was typically 35 to 45% narrower than by G₀W₀ in our tests."], "structure": {"cell": {"a": 9.122, "b": 9.197, "c": 9.123, "alpha": 118.93, "beta": 107.6, "gamma": 102.07}, "sites": [["C", "2i", 0.0436, 0.3054, 0.3965], ["C", "2i", 0.0583, 0.8175, 0.407], ["C", "2i", 0.0988, 0.3585, 0.2834], ["C", "2i", 0.1109, 0.8859, 0.3043], ["C", "2i", 0.1119, 0.304, 0.6759], ["C", "2i", 0.1273, 0.806, 0.6777], ["C", "2i", 0.1615, 0.3664, 0.5775], ["C", "2i", 0.1801, 0.8681, 0.5807], ["C", "2i", 0.2367, 0.3617, 0.8664], ["C", "2i", 0.2552, 0.8594, 0.8625], ["C", "2i", 0.3401, 0.4977, 0.6628], ["C", "2i", 0.3655, 0.9815, 0.6613], ["H", "2i", 0.0058, 0.8751, 0.1976], ["H", "2i", 0.021, 0.2513, 0.1315], ["H", "2i", 0.0887, 0.4848, 0.3102], ["H", "2i", 0.1851, 0.4013, 0.9661], ["H", "2i", 0.2088, 0.0259, 0.3974], ["H", "2i", 0.2179, 0.763, 0.895], ["H", "2i", 0.23, 0.3809, 0.3165], ["H", "2i", 0.2668, 0.2487, 0.8546], ["H", "2i", 0.3562, 0.477, 0.9316], ["H", "2i", 0.3524, 0.5737, 0.6025], ["H", "2i", 0.3807, 0.8814, 0.8726], ["H", "2i", 0.3889, 0.0525, 0.5985], ["H", "2i", 0.4002, 0.5946, 0.8162], ["H", "2i", 0.4256, 0.0853, 0.8146], ["H", "2i", 0.4345, 0.8951, 0.6379], ["Cl", "2i", 0.2042, 0.7462, 0.1761], ["Cl", "2i", 0.2833, 0.078, 0.0607], ["Cl", "2i", 0.4773, 0.3795, 0.6213]], "relaxed_in": "r²SCAN+rVV10", "starting_structure": "a measured one from the Crystallography Open Database"}, "values": {"filled_shells": {"C 2p": {"electrons_per_atom": 3.1, "centre_eV": null, "lower_mark_eV": null, "upper_mark_eV": -1.6}, "H 1s": {"electrons_per_atom": 0.7, "centre_eV": -5.12, "lower_mark_eV": -9.8, "upper_mark_eV": -2.4}, "Cl 3p": {"electrons_per_atom": 5.2, "centre_eV": -2.55, "lower_mark_eV": -5.7, "upper_mark_eV": -1.3}}, "shares_within_0.3_eV_of_the_valence_band_top_percent": {"C 2p": 83, "Cl 3p": 10, "H 1s": 7, "the rest": 1}, "shares_within_0.3_eV_of_the_conduction_band_bottom_percent": {"C 2p": 68, "Cl 3p": 16, "H 1s": 6, "the rest": 11}, "shares_of_the_highest_filled_state_percent": {"C 2p": 84, "Cl 3p": 9, "H 1s": 7, "the rest": 1}, "shares_of_the_lowest_empty_state_percent": {"C 2p": 66, "Cl 3p": 16, "H 1s": 5, "the rest": 12}}, "ground_state": {"method": "r²SCAN+rVV10", "program": "our DFT code", "energy_above_hull_meV_per_atom": 95, "magnetic_order": "none"}, "notes_on_the_results": {"notes": ["Part of C 2p lies far down, among the s bands, which pull its lower mark down to −11.3 eV, and can pull its centre too, which comes out at −5.22 eV, so neither is given as a value.", "The remaining notes are on the crystal's structure and ground state.", "Its volume ends 5% smaller than in the measured structure from which it began. The calculation leaves out thermal and zero-point expansion."]}, "run_times": {"this_property": ["Our DFT code, r²SCAN+rVV10 single point with density of states (60 atoms, 4×4×4 k-mesh, 448-point k-mesh for the density of states): 2.0 min on 16 vCPUs (AMD EPYC)."]}}